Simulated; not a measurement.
{"formula": "Ba2Ag3Al", "space_group": "Fmmm", "property": "electric field gradients and quadrupole couplings", "method": {"name": "r²SCAN", "program": "dft", "known_error": "In our tests on 74 crystals, none a known magnet or with a U, 83 quadrupole couplings lay typically 10% from the measured ones, but small ones can be far off, and in four salts with nearly degenerate d orbitals Fe's Mössbauer splittings were mostly 1.6 to 3 times too large."}, "notes": ["The gradients are for atoms at rest. Vzz is the tensor's principal value of largest size. A coupling is the size of eQVzz/h, for the isotope's tabulated quadrupole moment Q (Stone, IAEA, INDC(NDS)-0833, 2021). A site's number counts its element's sites in the structure's order.", "The gradients are those of the magnetic state, whose order, uneven filling of the orbitals or slight distortion can give a site a gradient or an asymmetry that the structure's symmetry forbids. Where it makes a site's atoms differ, the largest is given. An NQR line leaves out the hyperfine field of that order, which would split it."], "caution": "Some of these results are doubtful; see the notes after them.", "values": {"sites": {"Ba1": {"Vzz_1e21_V_per_m2": -3.55, "asymmetry": 0.92, "isotope": "137Ba", "quadrupole_coupling_size_MHz": 20.2, "highest_NQR_line_MHz": 11.5}, "Ba2": {"Vzz_1e21_V_per_m2": 5.66, "asymmetry": 0.94, "isotope": "137Ba", "quadrupole_coupling_size_MHz": 32.3, "highest_NQR_line_MHz": 18.4}, "Ag1": {"Vzz_1e21_V_per_m2": 9.77, "asymmetry": 0.62}, "Ag2": {"Vzz_1e21_V_per_m2": 10.3, "asymmetry": 0.53}, "Al": {"Vzz_1e21_V_per_m2": 1.1, "asymmetry": 0.22, "Vzz_axis": "along a", "isotope": "27Al", "quadrupole_coupling_size_MHz": 3.91, "highest_NQR_line_MHz": 1.16}}}, "structure": {"cell": {"a": 9.323, "b": 9.47, "c": 16.479}, "sites": [["Ba", "8f", 0.25, 0.25, 0.25], ["Ba", "8g", 0.2431, 0, 0], ["Ag", "8i", 0, 0, 0.1729], ["Ag", "16m", 0, 0.2408, 0.4143], ["Al", "8i", 0, 0, 0.3345]], "relaxed_in": "r²SCAN", "starting_structure": "a calculated one from the Alexandria database"}, "ground_state": {"method": "r²SCAN", "program": "dft", "energy_above_hull_meV_per_atom": 63, "magnetic_order": "ferromagnetic", "kind_of_order_is_decided_in_this_method": false}, "notes_on_the_results": {"notes": ["At Al, a coarser mesh of k-points changes the gradient by 5%.", "By Löwdin's projections, Al's p orbital along the axis of Vzz holds 0.80 electrons, and the two across it 0.82 each on average. These counts move charge from anions to cations, so they compare only between sites with like neighbours, and to about 0.03 electron. In our tests an imbalance of under 0.2 electron followed the gradient poorly.", "At Ba1, Ba2, Ag1 and Ag2, a coarser mesh of k-points may change the gradient by up to a quarter, or by 0.04 × 10²¹ V/m² where it is small.", "Where the asymmetry is near 1, Vzz's sign and axis say little.", "The remaining notes are on the crystal's structure and ground state.", "The magnetic order is undecided, since no order with opposed spins was tried. DFT often gives a metal weak moments that the real one lacks, so this one's may not be real."]}, "run_times": {"this_property": ["r²SCAN single point with electric field gradients, 2 runs (12 atoms, spin-polarised): 46 s (243 k-points) and 81 s (512 k-points) on 16 vCPUs (AMD EPYC).", "r²SCAN single point (12 atoms, 243 k-points, spin-polarised): 44 s on 16 vCPUs (AMD EPYC).", "Together these used 46 vCPU-minutes."]}}